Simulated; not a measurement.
{"formula": "CaPa2F11", "space_group": "Ibam", "property": "relaxed structure and formation energy", "method": {"name": "r²SCAN", "program": "dft", "known_error": "On compounds of Pa to Cm in our tests, with or without rVV10, it missed over 50 measured formation enthalpies by 0.07 to 0.08 eV per atom and 147 volumes by 2.2% on average. Its competing phases and elements may have used any of our builds. Put on one zero, their energies agreed within 0.13 meV per atom in nine of ten, but about one magnetic run in fifty ended in another state."}, "notes": ["A learned potential took the relaxation's first steps, and DFT finished it. No distortion of lower symmetry was looked for, except any that an order of spins or orbitals brings, so the crystal may be unstable against one.", "The values with spin–orbit coupling rest on a further run, with no atom moved and the spins started along c. All the others leave it out. With Pa to Cm we haven't tested the coupling's effect on the formation energy against measurement, and it can differ much between functionals and between programs.", "The hull is built from a list of measured and predicted phases of these elements, in the same method. Most of those were relaxed by a learned potential and then loosely by DFT, which in a few left the potential's cell as it was.", "In our tests the cohesive energies of Th to Cm missed by up to 1 eV per atom.", "The states at the Fermi level are averaged over about 0.1 eV.", "A label such as F1 counts that element's sites, in the structure's order.", "The formation energy is relative to fcc Ca, tetragonal Pa and F₂ molecules.", "Our list of phases has no other structure of this formula, so none was compared.", "Few compounds of Pa have been made, so a missing competing phase is likelier than usual.", "A partly filled 5f shell has several states in r²SCAN, and a calculation can end in one that is up to 0.1 eV per atom above the lowest, with another gap and another ranking of the magnetic orders.", "The moments on protactinium are the spins alone, without the orbital moment, which opposes the spin and is usually as large or larger. The real moments on protactinium, and their order, may be quite different, or they may vanish.", "Protactinium has no stable isotope, so this crystal is radioactive.", "r²SCAN can give a metal moments that are too large, or that the real one lacks, and can choose the wrong order."], "caution": "Some of these results are doubtful; see the notes after them.", "structure": {"cell": {"a": 8.492, "b": 10.401, "c": 10.954}, "sites": [["Ca", "4a", 0, 0, 0.25], ["Pa", "8j", 0.1508, 0.3175, 0], ["F", "4d", 0.5, 0, 0], ["F", "8j", 0.1271, 0.7117, 0], ["F", "16k", 0.0945, 0.1801, 0.1399], ["F", "16k", 0.2233, 0.0742, 0.3647]], "relaxed_in": "r²SCAN", "before_relaxation": {"source": "a calculated one from the Alexandria database", "space_group": "Ibam", "cell": {"a": 8.563, "b": 10.469, "c": 11.11}, "sites": [["Ca", "4a", 0, 0, 0.25], ["Pa", "8j", 0.1505, 0.3173, 0], ["F", "4d", 0.5, 0, 0], ["F", "8j", 0.128, 0.7124, 0], ["F", "16k", 0.0939, 0.1805, 0.1389], ["F", "16k", 0.2256, 0.0748, 0.3649]]}}, "values": {"formation_energy_eV_per_atom": -4.118, "energy_above_hull_meV_per_atom": 36, "cohesive_energy_eV_per_atom": 5.87, "band_gap_eV": 0.0, "states_at_fermi_level_per_eV_per_atom": 0.57, "unenhanced_sommerfeld_coefficient_mJ_per_K2_per_mol_of_atoms": 1.33, "density_g_per_cm3": 4.88, "volume_Å3_per_atom": 17.28, "magnetic_order": "ferromagnetic", "kind_of_order_is_decided_in_this_method": false, "net_moment_μB_per_formula_unit": 1.0, "formation_energy_with_spin_orbit_eV_per_atom": -4.13, "band_gap_with_spin_orbit_eV": 0.0, "states_at_fermi_level_with_spin_orbit_per_eV_per_atom": 0.58, "dimensions_of_bonding": 3, "is_polar": false, "nearest_neighbours_Å": {"Pa–F": 2.15, "Ca–F": 2.37}, "neighbours": {"Ca": "8 F (4 at 2.37 and 4 at 2.40 Å) [CaF₈ square antiprism]", "Pa": "7 F at 2.15 to 2.38 Å", "F1": "2 Pa at 2.29 Å (180° apart)", "F2": "2 Pa at 2.18 and 2.38 Å (157° apart)", "F3": "1 Pa at 2.15 Å and 1 Ca at 2.37 Å", "F4": "1 Pa at 2.15 Å and 1 Ca at 2.40 Å"}, "lowest_mixture_of_other_formulas": [{"formula": "Pa2F9", "space_group": "I-43m", "share_of_atoms": 0.786, "formation_energy_eV_per_atom": -4.128, "structure_is_by_analogy": true}, {"formula": "CaF2", "space_group": "Fm-3m", "share_of_atoms": 0.214, "formation_energy_eV_per_atom": -4.245, "structure_is_from": "the Materials Project"}], "energy_above_that_mixture_meV_per_atom": 36}, "notes_on_the_results": {"notes": ["Through its 8 F, Ca shares corners with 8 Pa. Through its 7 F, Pa shares corners with 4 Ca and 3 Pa.", "The relaxed crystal is itself among the listed phases, one from Alexandria.", "The magnetic order is undecided, since the lowest states are too close to rank with confidence.", "Any gap is under 0.05 eV. Its Fermi level lies about 0.1 eV above a gap of about 4.8 eV, with 2 electrons between them for every 28 atoms, and less than 0.1 eV below a gap of about 0.7 eV, with 2 holes between them for every 28 atoms. r²SCAN puts the filled 5f levels of protactinium too high and the empty ones too low, which can close a gap, and then makes its magnetic order unreliable. Such salts are usually insulators, so the real crystal may well have a gap."]}, "run_times": {"relaxation_and_ground_state": ["The learned potential PET-MAD, first guess at the structure, which DFT may not use (28 atoms): 12 s on 4 vCPUs (AMD EPYC).", "r²SCAN single point, 10 runs: from 16 s (28 atoms, 3×3×3 k-mesh, spin-polarised) to 80 s (28 atoms, 45 k-points, spin-polarised, light settings) on 4 vCPUs, summing to 7.5 min.", "r²SCAN single point, 2 runs (56 atoms, 24 k-points, spin-polarised, light settings): 4 s each on one H100 GPU.", "r²SCAN single point, 4 runs (spin-polarised): from 38 s (56 atoms, 24 k-points, light settings) to 74 s (112 atoms, 16 k-points, light settings) on 16 vCPUs (Intel Xeon), summing to 3.5 min.", "r²SCAN relaxation (28 atoms, 96 k-points, spin-polarised, 6 steps): 1.8 min on 16 vCPUs (Intel Xeon).", "r²SCAN single point with band energies (28 atoms, 192 k-points, bands at 107 k-points, spin-polarised): 2.5 min on 16 vCPUs (Intel Xeon).", "r²SCAN single point with band energies (28 atoms, 192 k-points, bands at 4 k-points, spin-polarised): 4 s on one H100 GPU.", "r²SCAN single point with density of states (28 atoms, 45 k-points, 360-point k-mesh for the density of states, spin-polarised): 4.8 min on 4 vCPUs (Intel Xeon 6975P-C).", "r²SCAN+SOC single point with density of states (28 atoms, 45 k-points, 360-point k-mesh for the density of states): 14 min on 16 vCPUs (Intel Xeon).", "Together these used 6.5 vCPU-hours and 11 s of an H100."]}}